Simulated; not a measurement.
{"formula": "La(SeH)2Cl", "space_group": "P2_1/m", "property": "band gap", "method": {"name": "HSE06, without phonons or spin–orbit coupling, but for the values that name the coupling", "program": "dft", "known_error": "In our tests on 150 semiconductors to which it gave 1 to 4 eV, HSE06 missed the measured gap by 0.3 eV on average, and was up to about 1 eV too narrow in ionic ones."}, "values": {"band_gap_eV": 3.06, "gap_type": "direct", "valence_top_at": "Γ", "conduction_bottom_at": "Γ", "least_direct_gap_eV": 3.06, "band_gap_with_spin_orbit_eV": 3.03}, "structure": {"cell": {"a": 7.954, "b": 4.524, "c": 8.013, "beta": 115.88}, "sites": [["La", "2e", 0.1592, 0.25, 0.3387], ["H", "2e", 0.2754, 0.25, 0.8877], ["H", "2e", 0.592, 0.25, 0.8718], ["Se", "2e", 0.1058, 0.25, 0.9169], ["Se", "2e", 0.5766, 0.25, 0.683], ["Cl", "2e", 0.8203, 0.25, 0.4086]], "relaxed_in": "r²SCAN", "starting_structure": "a calculated one, made by putting other elements into a structure from the Materials Project or the Crystallography Open Database and relaxing it with the learned potential PET-OMat"}, "ground_state": {"method": "r²SCAN", "program": "dft", "energy_above_hull_meV_per_atom": 12, "band_gap_eV": 2.5, "magnetic_order": "none"}, "notes_on_the_results": {"notes": ["The gap with spin–orbit coupling is HSE06's, less the 0.03 eV that the coupling takes from the gap in r²SCAN on this structure."]}, "run_times": {"this_property": ["HSE06 single point with band energies (12 atoms, 45 k-points, bands at 8 k-points): 9 s on 16 vCPUs (AMD EPYC).", "r²SCAN+SOC single point with band energies (12 atoms, 45 k-points, with a search for the band edges over many further k-points): 5 s on 16 vCPUs (AMD EPYC).", "Together these used 3.7 vCPU-minutes.", "Of these, the runs added for a study of the band edges with spin–orbit coupling (methods run: r²SCAN+SOC) used 80 vCPU-seconds.", "A calculation may also rest on runs that weren't added for it."]}}